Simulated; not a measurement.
{"formula": "MgZnSe2", "space_group": "Pna2_1", "property": "point defect", "of": {"defect": "Se vacancy", "site": ["Se", "4a", 0.0912, 0.1324, 0.3847]}, "method": {"name": "HSE06 supercell at one k-point, with the atoms held where r²SCAN+rVV10 left them after a search in PBEsol, and corrected for its size", "program": "VASP 6.6.1, with our DFT code for the band gap and the permittivities, and pydefect 0.10.1 for the correction", "known_error": "Seven anion vacancies' levels were 0.5 eV from measured ones on average."}, "notes": ["Charges from +2 to −4 were calculated, in a supercell of 48 atoms whose images lie 9.7 Å apart. There, at one mean-value k-point, away from Γ, VASP relaxed 20 defect structures with PBEsol, and then, with r²SCAN+rVV10, the best at each charge that the defect held. A relaxation stops, often at its first step in the second functional, once it is predicted to gain under 4 meV more in the first or 8 meV in the second, and that gain is counted. One that runs out of steps may have up to 50 meV left. The size correction (after Kumagai and Oba) uses a static permittivity of 7.7 to 8.1 by axis. Of two sites it is on the one that is lowest at a charge of +2, by 0.20 eV in PBEsol. Its other charges were started only there, and on another site its levels may differ.", "Only the nearest neighbours are listed, so longer bonds may be left out.", "The remaining notes are on the crystal's structure and ground state.", "The gap in r²SCAN+rVV10 is typically 20 to 30% too narrow, by our tests."], "caution": "Some of these results are doubtful; see the notes after them.", "structure": {"cell": {"a": 7.081, "b": 8.201, "c": 6.677}, "sites": [["Mg", "4a", 0.0867, 0.1235, 0], ["Zn", "4a", 0.0802, 0.6258, 0.0021], ["Se", "4a", 0.0743, 0.6182, 0.3691], ["Se", "4a", 0.0912, 0.1324, 0.3847]], "relaxed_in": "r²SCAN+rVV10", "starting_structure": "a calculated one from the Alexandria database"}, "values": {"host_band_gap_eV": 3.12, "stable_charges": [2, 0, -1, -2], "transition_levels": [{"charges": "+2/0", "above_valence_band_eV": 1.75, "below_conduction_band_eV": 1.38}, {"charges": "0/-1", "above_valence_band_eV": 3.09, "below_conduction_band_eV": 0.04}, {"charges": "-1/-2", "above_valence_band_eV": 3.12, "below_conduction_band_eV": 0.0}]}, "ground_state": {"method": "r²SCAN+rVV10", "program": "our DFT code", "energy_above_hull_meV_per_atom": 24, "magnetic_order": "none"}, "notes_on_the_results": {"notes": ["VASP then ran HSE06 on five of the defect's structures and on the perfect cell, with the atoms held. Those are the states that were stable in r²SCAN or might become so, and the hybrid hasn't tested any other charge. The valence-band top is the perfect cell's highest level, moved by r²SCAN's step from its k-point to the true top, and the gap of 3.1 eV is HSE06's by our DFT code.", "As the Fermi level rises through the gap, the defect's charge goes from +2 to 0, then −1, then −2. (+2/0) lies 1.75 eV above the valence-band top and 1.38 eV below the conduction-band bottom. It takes more than one electron at once (negative U), and there the charge +1 lies 0.37 eV higher. (0/−1) lies 3.09 eV above the valence-band top and 0.04 eV below the conduction-band bottom. (−1/−2) lies 3.12 eV above the valence-band top and 0.00 eV below the conduction-band bottom.", "Counting from the valence-band top, the study from r²SCAN+rVV10's energies, in the same gap, has (+2/0) at 1.63 eV; (0/−1) at 2.95 eV; (−1/−2) at 3.04 eV.", "At a charge of +2, one Mg atom nearby moves 1.1 Å away from the site, and then has 4 Se at 2.50 to 2.84 Å, while one other Mg atom moves 0.6 Å away from the site. At a charge of 0, its 2 nearest Zn (at first 2.45 Å away) move about 0.6 Å inwards, and its 2 nearest Mg (at first 2.57 Å away) move by up to 0.2 Å inwards. At a charge of −1, with one unpaired electron and 55% of the atoms' spin on two Zn and two Mg, its 2 nearest Zn (at first 2.45 Å away) move about 0.6 Å inwards, and its 2 nearest Mg (at first 2.57 Å away) move about 0.35 Å inwards. At a charge of −2, one Zn atom nearby moves 1.1 Å towards the site, and then has 2 Se at 2.63 Å and 1 Mg at 2.66 Å, while one other Zn atom moves 1.1 Å.", "That near the conduction-band bottom, and at so high a charge, (−1/−2) may not lie in the gap at all, given the error of the correction for the cell's size.", "The charge −1 is stable by only 0.02 eV, which is within this method's error, so it may not be stable at all. HSE06 often makes so wide a gap too narrow, by a few tenths of an eV or, in the widest, by over 2 eV, so levels may lie further from one edge or both than is given, and one just inside the true gap may be missed."]}, "run_times": {"this_property": ["Our DFT code, r²SCAN single point, 2 runs (16 atoms): 19 s (36 k-points) and 34 s (96 k-points) on 4 vCPUs (AMD EPYC).", "Our DFT code, r²SCAN single point with band energies (16 atoms, 36 k-points, bands at 72 k-points): 19 s on 16 vCPUs (AMD EPYC).", "Our DFT code, r²SCAN single point with band energies (16 atoms, 36 k-points, bands at 5 k-points): 22 s on 4 vCPUs (AMD EPYC).", "Our DFT code, HSE06 single point (16 atoms, 36 k-points): 2.2 min on 16 vCPUs (AMD EPYC).", "Our DFT code, r²SCAN single point with band energies (16 atoms, 54 k-points, bands at 4 k-points): 27 s on 4 vCPUs (AMD EPYC).", "Our DFT code, r²SCAN DFPT Γ-point phonons, permittivity and Born charges with their ground state (16 atoms, 48 k-points, further k-points of its own for the field's response): 2.1 min on 16 vCPUs (AMD EPYC).", "pydefect, finite-size charge corrections, 27 runs: 1 to 4 s each on 4 vCPUs, summing to 56 s.", "Its runs, timed or not, include those on the perfect crystal, and the semilocal search for the defect's structures."]}}